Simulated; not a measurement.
{"formula": "LaNi2AsP", "space_group": "P4/nmm", "property": "Bader charges", "method": {"name": "r²SCAN, with Bader's analysis of the density", "program": "our DFT code", "known_error": "In our tests on over 100 crystals, our DFT code's and VASP's mean charges of an element differed by 0.01 e in the median, and by about 0.3 e at most, in perchlorates, where our DFT code's match a calculation with all the electrons."}, "notes": ["Sites are numbered by element in the order of the structure's list, and are given only where an element's atoms differ by 0.05 e or more.", "A Bader charge is not an oxidation state: in a salt it's usually smaller, and in an alloy it also counts how the atoms share the space.", "Our own script averages the atoms' charges, and gives any maximum of the density on a bond between two like atoms of a non-metal or metalloid to those atoms.", "Electrons between the atoms, as in an electride, count as an atom's unless the density has a maximum there."], "structure": {"origin_choice": 2, "cell": {"a": 4.165, "c": 9.322}, "sites": [["La", "2c", 0.25, 0.25, 0.2407], ["Ni", "2a", 0.75, 0.25, 0], ["Ni", "2c", 0.25, 0.25, 0.6258], ["As", "2b", 0.75, 0.25, 0.5], ["P", "2c", 0.25, 0.25, 0.876]], "relaxed_in": "r²SCAN", "starting_structure": "a calculated one from the Open Quantum Materials Database"}, "values": {"mean_charges_e": {"La": 1.56, "Ni": -0.09, "As": -0.46, "P": -0.92}, "charges_of_unlike_sites_e": {"Ni1": -0.03, "Ni2": -0.15}, "mean_basin_volumes_Å3": {"La": 19.6, "Ni": 12.6, "As": 17.8, "P": 18.3}}, "ground_state": {"method": "r²SCAN", "program": "our DFT code", "energy_above_hull_meV_per_atom": 70, "magnetic_order": "none"}, "run_times": {"this_property": ["Our DFT code, r²SCAN single point with Bader charges (10 atoms, 576 k-points): 31 s on 4 vCPUs (AMD EPYC)."]}}